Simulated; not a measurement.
{"material": "amorphous SiO₂/largely crystalline HfO₂ with an oxide layer of 50% Ca and 50% Ta", "family": "dipole layers between amorphous silica and largely crystalline hafnia", "design": {"dopant": "Ta", "codopant": "Ca", "share": 50}, "added_cations_1e14_per_cm2": {"Ca": 3.63, "Ta": 3.63}, "method": "Learned potentials made this structure. NEP89 quenched the two films, and PET-MAD relaxed them, and then, with every mass set to 25 u, melted the middle of the stack at 5000 K, held it at 3200 K for 4.5 ps, cooled it to 1400 K in 9 ps and then to 100 K, and relaxed it. r²SCAN at 500 eV (PAW, Γ point, dipole correction) then relaxed it for up to 12 steps, towards 0.12 eV/Å. Atoms tagged 0 stayed where the potentials put them, and those tagged 2 moved as one body. The undoped stacks' and crystalline oxides' values were calculated beforehand in the DFT code, with the same PAW files. A threshold shift is the vacuum step of a blank, which is the same stack with a layer of HfO₂, less this stack's.", "check_against_measurements": "This method missed its check: for six elements, differences between mean shifts were 0.32 V off, where 0.25 was allowed and predicting no change gives 0.44. That supports a large change's direction, and not its size. The other quantities are unchecked. No measured shift was compared for Ca.", "limits": "There is no silicon channel, gate metal or fixed charge, and the layer was put at the interface by hand. The potentials have no explicit long-range electrostatics. PET-MAD's energies favour large dipoles more than r²SCAN's do, so it probably exaggerates differences between layers. The slab's free faces can set its gap. The melt's height is fixed by an assumed volume for each oxide, which the added thickness mostly repeats.", "note": "This is one small glass. Its step scatters from glass to glass by 0.6 to 1.2 V, depending on the layer, so only the mean of many is a prediction. A state's shares are as the DFT code divides it among the atoms, and another division would give other shares.", "zero_of_the_shifts": "The blank only adds HfO₂ to HfO₂, which should shift nothing, yet its vacuum step lies 0.26 ± 0.05 V from that of the stack with no layer, for an unknown cause. So the zero of these shifts is unsure by about that much, and those from the blank were mostly more negative than the measured ones.", "threshold_shift_of_all_cells_V": {"mean": -0.554, "standard_error": 0.076, "cells": 128, "mean_from_the_stack_with_no_layer": -0.289}, "r2SCAN": {"vacuum_step_hafnia_less_silica_eV": -0.289, "slab_gap_eV": 3.799, "highest_filled_state_shares": {"O": 0.96, "Si": 0.0, "Hf": 0.04, "Ca": 0.0, "Ta": 0.0}, "lowest_empty_state_shares": {"O": 0.4, "Si": 0.01, "Hf": 0.04, "Ca": 0.02, "Ta": 0.54}, "threshold_shift_V": -1.172, "largest_force_left_eV_per_angstrom": 0.1, "dopants": {"Ca": {"effective_coordination_number": 5.1, "oxygen_bond_angstrom": 2.398, "share_of_its_oxygens_on_Si": 0.32, "share_of_its_oxygens_on_Hf": 0.58}, "Ta": {"effective_coordination_number": 5.4, "oxygen_bond_angstrom": 1.962, "share_of_its_oxygens_on_Si": 0.18, "share_of_its_oxygens_on_Hf": 0.53}}, "Si_O_Si_bridges": 44, "oxygens_on_one_Si": 8, "O_O_bonds": 0}, "structure_from_the_learned_potentials": {"cell_angstrom": [10.5, 10.5, 29.0], "elements": "O Si O O O O O O O O O O O Si Si Si O O Si Si O O O O Si Si O Si Si O Si O Si O O O O Si O Si Si O O O Si O O O O O Si O O O O O O O Si O Si O Si O O Si Si Si Si O O O Hf O O Hf Hf O O O O O O O O O O O O Hf O O O Hf O Hf O O O O O O Hf O Hf O O Hf Hf Hf O O Hf O O O Hf Hf O O O O Hf O Hf Hf O Hf O Hf O Hf O O Hf Hf O O O Hf O O O Hf O O O O Ca Ta O O Ca O Ca O Ta Ta O Ca O O O O Ta O", "tags": "0110011100010000110011011111000110010011100000101001011000011110001100111112112222211121222111121121222111221121222211221121212211222112221112121111111111111111111111", "positions_angstrom": [[9.02, 7.674, 6.014], [7.9, 7.783, 12.125], [3.208, 6.587, 10.786], [6.569, 7.898, 8.624], [5.704, 0.952, 7.666], [3.022, 8.507, 12.425], [7.431, 6.307, 12.66], [2.659, 1.853, 9.438], [7.184, 9.766, 6.076], [5.627, 4.313, 5.448], [6.888, 3.154, 7.333], [1.257, 3.38, 11.075], [9.786, 10.264, 5.974], [10.114, 6.482, 6.352], [3.222, 9.884, 6.294], [6.782, 3.162, 5.705], [0.078, 8.23, 15.758], [2.329, 6.112, 13.375], [4.653, 4.762, 6.714], [9.652, 3.538, 5.989], [5.6, 5.628, 10.187], [0.786, 5.98, 10.585], [3.261, 10.345, 7.846], [5.889, 2.906, 9.703], [6.134, 5.479, 13.212], [2.145, 6.11, 9.657], [2.135, 9.892, 10.198], [2.384, 4.826, 14.507], [9.175, 4.836, 8.611], [6.327, 1.685, 5.214], [5.993, 0.391, 6.142], [7.058, 10.099, 10.056], [3.052, 9.9, 11.567], [0.166, 2.249, 5.847], [3.303, 5.57, 6.289], [9.974, 4.639, 12.605], [5.41, 5.811, 7.68], [2.508, 6.942, 6.706], [4.595, 10.201, 11.15], [5.393, 4.103, 10.705], [7.737, 8.812, 9.33], [2.224, 7.022, 8.299], [3.272, 8.268, 6.214], [9.987, 6.098, 7.944], [8.67, 9.215, 6.505], [1.891, 0.118, 5.673], [8.336, 7.852, 10.521], [4.352, 3.371, 7.55], [6.619, 0.845, 12.423], [10.084, 5.055, 5.542], [0.534, 0.724, 6.377], [9.542, 4.203, 10.033], [1.067, 7.062, 5.995], [6.583, 8.753, 12.23], [6.034, 4.102, 12.221], [8.748, 9.251, 8.126], [8.274, 3.358, 5.133], [9.363, 3.619, 7.572], [5.638, 2.512, 8.139], [3.876, 3.592, 11.059], [6.197, 10.15, 11.462], [4.827, 6.42, 12.901], [0.146, 4.56, 11.135], [4.597, 10.316, 5.574], [0.81, 0.624, 8.006], [6.348, 6.304, 8.88], [2.556, 3.295, 10.133], [3.369, 6.904, 12.378], [2.168, 0.381, 8.896], [7.698, 5.417, 8.875], [9.102, 8.3, 13.033], [2.459, 4.587, 9.138], [9.12, 6.255, 19.756], [1.528, 3.971, 17.889], [7.333, 9.116, 20.296], [2.033, 0.887, 23.434], [2.109, 7.824, 19.66], [3.78, 8.871, 20.174], [3.782, 7.286, 23.866], [3.782, 10.093, 23.807], [7.28, 10.095, 23.814], [7.284, 2.036, 23.865], [3.782, 4.844, 23.812], [2.341, 0.541, 17.622], [9.228, 2.418, 17.332], [5.32, 4.879, 18.205], [9.022, 4.89, 21.858], [10.357, 9.99, 17.656], [9.031, 7.611, 22.051], [9.031, 0.889, 23.437], [5.531, 10.138, 21.853], [4.796, 0.985, 19.542], [5.558, 0.089, 17.15], [5.767, 9.742, 19.182], [0.31, 3.512, 20.259], [2.032, 6.138, 23.439], [10.031, 1.122, 19.773], [0.931, 0.14, 14.91], [9.021, 10.139, 21.853], [0.316, 2.712, 15.239], [7.28, 4.846, 23.82], [5.531, 4.89, 21.858], [5.533, 0.888, 23.438], [8.935, 7.823, 18.524], [5.376, 2.826, 19.288], [0.718, 6.265, 19.833], [3.782, 2.034, 23.864], [0.283, 3.474, 22.339], [10.432, 4.095, 16.778], [1.968, 4.628, 19.677], [2.03, 4.886, 21.856], [7.258, 3.051, 20.2], [3.784, 8.724, 22.336], [2.033, 2.359, 22.047], [5.532, 7.611, 22.053], [2.03, 10.134, 21.851], [5.318, 3.949, 16.346], [9.073, 2.802, 19.314], [0.28, 10.093, 23.804], [0.283, 7.286, 23.864], [1.993, 8.141, 17.756], [5.608, 7.919, 18.391], [0.283, 8.723, 22.335], [3.273, 9.618, 15.818], [7.282, 3.479, 22.342], [9.037, 8.881, 16.798], [7.284, 7.287, 23.867], [3.783, 3.475, 22.338], [7.779, 10.497, 18.239], [9.183, 9.861, 19.669], [0.284, 2.034, 23.864], [9.031, 6.14, 23.442], [5.534, 2.361, 22.053], [9.278, 4.782, 18.429], [5.4, 6.368, 19.504], [5.533, 6.139, 23.442], [9.032, 2.363, 22.051], [0.281, 4.844, 23.81], [0.39, 8.873, 20.242], [7.381, 1.295, 16.533], [3.591, 3.412, 20.188], [2.032, 7.608, 22.049], [3.336, 6.189, 19.728], [7.282, 8.728, 22.339], [6.262, 4.882, 14.689], [8.107, 2.14, 14.615], [10.296, 1.799, 12.945], [8.032, 10.061, 15.568], [2.111, 1.054, 19.903], [1.546, 9.515, 16.533], [2.512, 0.648, 12.459], [3.263, 1.554, 14.856], [5.011, 2.147, 13.33], [3.737, 4.636, 15.34], [10.355, 6.641, 14.089], [2.147, 3.474, 13.616], [1.541, 1.575, 13.874], [9.454, 3.268, 14.05], [6.679, 2.816, 17.676], [8.669, 0.082, 13.493], [1.148, 5.254, 15.445], [9.155, 4.746, 15.193], [4.097, 2.618, 17.474], [7.232, 6.141, 20.149], [3.956, 0.914, 16.526], [5.648, 2.036, 15.485]]}, "structure_after_r2SCAN": {"cell_angstrom": [10.5, 10.5, 29.0], "elements": "O Si O O O O O O O O O O O Si Si Si O O Si Si O O O O Si Si O Si Si O Si O Si O O O O Si O Si Si O O O Si O O O O O Si O O O O O O O Si O Si O Si O O Si Si Si Si O O O Hf O O Hf Hf O O O O O O O O O O O O Hf O O O Hf O Hf O O O O O O Hf O Hf O O Hf Hf Hf O O Hf O O O Hf Hf O O O O Hf O Hf Hf O Hf O Hf O Hf O O Hf Hf O O O Hf O O O Hf O O O O Ca Ta O O Ca O Ca O Ta Ta O Ca O O O O Ta O", "tags": "0110011100010000110011011111000110010011100000101001011000011110001100111112112222211121222111121121222111221121222211221121212211222112221112121111111111111111111111", "positions_angstrom": [[9.02, 7.674, 6.014], [7.889, 7.939, 12.089], [3.264, 6.782, 10.746], [6.569, 7.898, 8.624], [5.704, 0.952, 7.666], [3.184, 8.726, 12.41], [7.486, 6.434, 12.57], [2.662, 1.882, 9.399], [7.184, 9.766, 6.076], [5.627, 4.313, 5.448], [6.888, 3.154, 7.333], [1.292, 3.442, 11.043], [9.786, 10.264, 5.974], [10.114, 6.482, 6.352], [3.222, 9.884, 6.294], [6.782, 3.162, 5.705], [0.176, 8.575, 15.681], [2.377, 6.405, 13.307], [4.653, 4.762, 6.714], [9.652, 3.538, 5.989], [5.58, 5.649, 10.171], [0.855, 6.036, 10.542], [3.261, 10.345, 7.846], [5.914, 2.931, 9.693], [6.198, 5.619, 13.137], [2.23, 6.162, 9.671], [2.157, 9.95, 10.222], [2.452, 5.135, 14.433], [9.175, 4.836, 8.611], [6.327, 1.685, 5.214], [5.993, 0.391, 6.142], [7.042, 10.17, 9.966], [3.116, 10.108, 11.556], [0.166, 2.249, 5.847], [3.303, 5.57, 6.289], [10.036, 4.864, 12.558], [5.41, 5.811, 7.68], [2.508, 6.942, 6.706], [4.638, 10.479, 11.112], [5.419, 4.126, 10.702], [7.72, 8.849, 9.312], [2.224, 7.022, 8.299], [3.272, 8.268, 6.214], [9.987, 6.098, 7.944], [8.67, 9.215, 6.505], [1.891, 0.118, 5.673], [8.376, 7.956, 10.505], [4.352, 3.371, 7.55], [6.763, 0.926, 12.354], [10.084, 5.055, 5.542], [0.534, 0.724, 6.377], [9.583, 4.244, 10.033], [1.067, 7.062, 5.995], [6.507, 8.821, 12.105], [6.096, 4.199, 12.197], [8.748, 9.251, 8.126], [8.274, 3.358, 5.133], [9.363, 3.619, 7.572], [5.638, 2.512, 8.139], [3.93, 3.559, 11.086], [6.237, 10.272, 11.395], [4.89, 6.54, 12.821], [0.2, 4.645, 11.11], [4.597, 10.316, 5.574], [0.81, 0.624, 8.006], [6.348, 6.304, 8.88], [2.609, 3.312, 10.137], [3.464, 7.118, 12.326], [2.168, 0.381, 8.896], [7.698, 5.417, 8.875], [9.047, 8.532, 13.007], [2.604, 4.642, 9.185], [9.306, 6.702, 19.695], [1.689, 4.403, 17.801], [7.505, 9.598, 20.2], [2.223, 1.402, 23.327], [2.282, 8.292, 19.565], [3.954, 9.382, 20.056], [3.972, 7.801, 23.758], [3.972, 10.608, 23.699], [7.471, 10.61, 23.707], [7.474, 2.551, 23.757], [3.973, 5.358, 23.704], [2.464, 0.882, 17.538], [9.344, 2.85, 17.307], [5.466, 5.272, 18.087], [9.213, 5.405, 21.751], [10.502, 10.39, 17.527], [9.221, 8.126, 21.943], [9.222, 1.404, 23.329], [5.721, 10.653, 21.745], [4.933, 1.43, 19.466], [5.669, 0.442, 17.125], [5.866, 10.138, 19.162], [0.511, 3.995, 20.168], [2.223, 6.653, 23.331], [10.228, 1.575, 19.66], [1.016, 0.452, 14.825], [9.212, 10.654, 21.745], [0.409, 3.022, 15.208], [7.47, 5.36, 23.712], [5.722, 5.404, 21.75], [5.724, 1.403, 23.331], [9.111, 8.263, 18.475], [5.544, 3.243, 19.215], [0.907, 6.738, 19.75], [3.972, 2.549, 23.757], [0.473, 3.989, 22.231], [10.562, 4.473, 16.727], [2.156, 5.112, 19.562], [2.22, 5.4, 21.749], [7.436, 3.51, 20.089], [3.974, 9.238, 22.228], [2.223, 2.874, 21.939], [5.723, 8.126, 21.946], [2.22, 10.649, 21.744], [5.382, 4.266, 16.274], [9.275, 3.259, 19.278], [0.47, 10.608, 23.697], [0.473, 7.801, 23.757], [2.139, 8.483, 17.641], [5.771, 8.322, 18.346], [0.473, 9.238, 22.227], [3.404, 10.003, 15.72], [7.473, 3.994, 22.234], [9.152, 9.266, 16.726], [7.474, 7.802, 23.759], [3.973, 3.99, 22.231], [7.963, 10.895, 18.117], [9.363, 10.32, 19.562], [0.474, 2.549, 23.756], [9.221, 6.655, 23.334], [5.725, 2.876, 21.945], [9.46, 5.232, 18.361], [5.584, 6.743, 19.407], [5.724, 6.654, 23.335], [9.223, 2.878, 21.943], [0.471, 5.359, 23.702], [0.586, 9.362, 20.13], [7.486, 1.629, 16.484], [3.784, 3.909, 20.085], [2.222, 8.123, 21.941], [3.521, 6.673, 19.642], [7.472, 9.243, 22.231], [6.376, 5.099, 14.627], [8.159, 2.439, 14.552], [10.354, 2.098, 12.915], [8.118, 10.402, 15.483], [2.3, 1.549, 19.785], [1.668, 9.863, 16.45], [2.545, 0.868, 12.399], [3.336, 1.906, 14.761], [5.154, 2.244, 13.277], [3.817, 4.954, 15.234], [10.431, 6.95, 14.042], [2.167, 3.805, 13.535], [1.621, 1.894, 13.804], [9.524, 3.564, 14.038], [6.754, 3.171, 17.556], [8.806, 0.358, 13.434], [1.235, 5.6, 15.373], [9.254, 5.074, 15.143], [4.169, 2.974, 17.397], [7.416, 6.577, 20.061], [4.086, 1.262, 16.441], [5.705, 2.299, 15.42]]}, "run_times": ["melt and quench of 2 cells with the learned potential PET-MAD, 64 runs (166 atoms): 2,098 to 5,606 s each on 4 vCPUs (AMD EPYC, Intel Xeon).", "r²SCAN relaxation, 128 runs (166 atoms): 123 to 838 s each on 16 vCPUs (AMD EPYC, Intel Xeon).", "HSE06 single point, 4 runs (166 atoms): 647 to 908 s each on 16 vCPUs (AMD EPYC, Intel Xeon)."]}